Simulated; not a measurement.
{"formula": "MnAsO2At", "space_group": "P2_1/m", "property": "electric field gradients and quadrupole couplings", "method": {"name": "r²SCAN", "program": "dft", "known_error": "In our tests on 74 crystals, none a known magnet or with a U, 83 quadrupole couplings lay typically 10% from the measured ones, but small ones can be far off, and in four salts with nearly degenerate d orbitals Fe's Mössbauer splittings were mostly 1.6 to 3 times too large."}, "notes": ["The gradients are for atoms at rest. Vzz is the tensor's principal value of largest size. A coupling is the size of eQVzz/h, for the isotope's tabulated quadrupole moment Q (Stone, IAEA, INDC(NDS)-0833, 2021). A site's number counts its element's sites in the structure's order.", "Spin–orbit coupling is left out, which can move the gradients at and beside At. In our tests it moved some heavy elements' by next to nothing, and Bi's in Bi₂Se₃ by over half.", "We haven't compared a gradient at At with measurement, so the known error doesn't cover it.", "The gradients are those of the magnetic state, whose order, uneven filling of the orbitals or slight distortion can give a site a gradient or an asymmetry that the structure's symmetry forbids. Where it makes a site's atoms differ, the largest is given. An NQR line leaves out the hyperfine field of that order, which would split it.", "The remaining notes are on the crystal's structure and ground state.", "Nearly all the compounds of At from which the hull is built are copies of like elements' compounds, so a missing competing phase is likelier than usual.", "Spin–orbit coupling, left out unless a result names it, is strong in At. In our r²SCAN tests it raised four astatides' formation energies by 0.2 eV per At atom, lowered KAtF₄'s by as much, and narrowed the astatides' gaps by up to 0.9 eV.", "With spin–orbit coupling a gap in r²SCAN is usually too narrow, so it needn't be nearer the real one than the gap without.", "r²SCAN can choose the wrong magnetic order, or give one to a crystal that really has none."], "caution": "The crystal's structure or ground state is in some doubt; see the notes after the results.", "values": {"sites": {"Mn": {"Vzz_1e21_V_per_m2": -4.35, "asymmetry": 0.19, "isotope": "55Mn", "quadrupole_coupling_size_MHz": 34.7, "highest_NQR_line_MHz": 10.3}, "As": {"Vzz_1e21_V_per_m2": -22.9, "asymmetry": 0.77, "Vzz_axis": "at 44° to its shortest bond (to O)", "isotope": "75As", "quadrupole_coupling_size_MHz": 173, "highest_NQR_line_MHz": 94.4}, "O1": {"Vzz_1e21_V_per_m2": 7.65, "asymmetry": 0.13, "isotope": "17O", "quadrupole_coupling_size_MHz": 4.73, "highest_NQR_line_MHz": 1.42}, "O2": {"Vzz_1e21_V_per_m2": -6.95, "asymmetry": 0.5, "isotope": "17O", "quadrupole_coupling_size_MHz": 4.3, "highest_NQR_line_MHz": 1.24}, "At": {"Vzz_1e21_V_per_m2": 45.4, "asymmetry": 0.22}}}, "structure": {"cell": {"a": 6.964, "b": 3.957, "c": 7.05, "beta": 104.56}, "sites": [["Mn", "2e", 0.1627, 0.25, 0.4279], ["As", "2e", 0.1243, 0.25, 0.9021], ["O", "2e", 0.9667, 0.25, 0.654], ["O", "2e", 0.9671, 0.25, 0.0847], ["At", "2e", 0.5539, 0.25, 0.2808]], "relaxed_in": "r²SCAN", "starting_structure": "a guess, made by putting other elements into another crystal's structure, with its cell estimated from like compounds, by learned potentials and a fit to DFT's volumes"}, "ground_state": {"method": "r²SCAN", "program": "dft", "energy_above_hull_meV_per_atom": 167, "magnetic_order": "antiferromagnetic"}, "notes_on_the_results": {"notes": ["By Löwdin's projections, As's p orbital along the axis of Vzz holds 0.89 electrons, and the two across it 0.62 each on average. These counts move charge from anions to cations, so they compare only between sites with like neighbours, and to about 0.03 electron. In our tests such counts followed large changes of a gradient, but not always those of about 10%.", "The remaining notes are on the crystal's structure and ground state.", "A non-collinear magnetic order, of which none was calculated, is likely to be lower.", "The ground state's band edges weren't searched for again with spin–orbit coupling, so its gap with that may be too wide.", "Without a U, the gap in r²SCAN of a compound with moments on an open d shell can be several times too narrow."]}, "run_times": {"this_property": ["r²SCAN single point with electric field gradients (20 atoms, 120 k-points, spin-polarised): 49 s on 16 vCPUs (Intel Xeon).", "r²SCAN single point (20 atoms, 120 k-points, spin-polarised): 36 s on 16 vCPUs (Intel Xeon).", "Together these used 23 vCPU-minutes."]}}